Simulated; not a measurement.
{"film": "amorphous InGaZnO₄ (cooled at 3 K/ps)", "defect": "an oxygen vacancy", "method": "Plane-wave PAW DFT in VASP 6.6.1, with the potentials In_d, Ga_d_GW, Zn, O and H, at 450 eV, in a periodic amorphous cell of about 72 metal atoms, made self-consistent at the one k-point (¼, ¼, ¼). Each run begins with a rough one in PBEsol, which in a charged cell gives a BRMIX warning, as it starts from neutral atoms. Every run is a single point at a structure that r²SCAN relaxed in our DFT code, in a cell that a learned potential had quenched. A defect's structure is a minimum from a search about one site. It needn't be the lowest there, nor its charge the stable one. The cell has one defect for about 100 O, and a uniform background cancels any charge. Its O are matched to the perfect film's by the least movement, which also names any vacant site, and a distance from the defect is from the nearest of that site and its H. r²SCAN and LAK are meta-GGAs, and HSE06 is a screened hybrid. A quadrupole coupling, as NMR sees it, is C_Q = eQV_zz/h, where V_zz is the largest principal value in size of the electric field gradient at the nucleus, with the atoms at rest and no spin. η is that tensor's asymmetry, from 0 to 1, and near 1 the sign of C_Q means little. Q is 2.85783 for ²H, −25.58 for ¹⁷O, 772 for ¹¹⁵In, 107 for ⁷¹Ga and 122 for ⁶⁷Zn, in mb (Pyykkö, Mol. Phys. 116, 1328, 2018), the last good to 8%. The cores are frozen, so their polarisation is left out. The atoms described are any H, any hydroxyl's O, the nearest metal to any H on metal and, where electrons are trapped, the nearby metal or pair of metals whose spheres gain most s electrons in r²SCAN. Beside an H, those must also match the metals that hold the electrons in our DFT code. If that leaves no O or no metal, the most changed one is added, which is that within 4 Å whose 1s level the defect moves most, up or down. In, Ga and Zn count as bonded to O within 2.65, 2.35 and 2.5 Å, and to H within 2.45, 2.2 and 2.25, and H to O within 1.3.", "film's_making": "The film is modelled by 8 cubic, periodic and stoichiometric cells of 168 atoms, with no surface and no hydrogen of their own. A learned potential cooled each from a melt, at 3 K/ps from 1,900 to 700 K, at no pressure. r²SCAN relaxed the cells to zero pressure, though a cube keeps a shear stress of about 1 GPa, and aged them: it put a vacancy (neutral, and +2) or a proton at each O, or a hydride beside each metal atom, relaxed, undid that and relaxed again, and kept any form that was over 0.04 eV lower with no O–O or metal–metal bond. A wider search can still find lower ones. A sputtered or ALD film isn't made so, and its structure may differ.", "known_errors": "Against PySCF's r²SCAN with all electrons in 11 small molecules, the gradients at In, Ga and Zn were on average 10 to 12% too small with the usual potentials, and 2 to 4% with semicore ones, which free the next s and p shells. With either they were about 4% too small at O, and 3% too large at H. In four cells of amorphous InGaZnO₄, semicore potentials raised In's by 10%, Ga's by 9% and Zn's by 4%. No value here is corrected for that. In five defects' cells with the usual potentials, a cutoff of 600 eV or four k-points moved an element's in r²SCAN by under 1% on average. No larger cell was tried, and no second code has repeated a film.", "lab_check": "Against seven measured couplings of Zn, Ga and O in crystalline oxides and hydroxides, r²SCAN's median miss was 20%, which misses our bar of 15%, LAK's 20% and HSE06's 18%. r²SCAN's were 20 to 26% too small at three Ga, 43% at the one Zn, and up to 17% too large at three O. With semicore potentials, which we tried afterwards, its median miss was 18%. We found none at In or H, or in a film.", "series": "Quadrupole couplings: oxygen vacancies in amorphous InGaZnO₄ (cooled at 3 K/ps)", "cell": {"name": "cell 1, site 100", "atoms_with_no_defect": "In24 Ga24 Zn24 O96", "side_Å": 12.86, "film's_density_g/cm³": 5.88}, "charge": "0", "metals_about_the_vacant_site_in_the_perfect_film": "Ga3", "atoms_within_4_Å_of_the_defect_or_described_below,_by_their_numbers_in_this_cell,_xyz_in_Å": "the vacant site: 0.00 0.00 0.00; Ga 46: 1.04 -1.37 0.19; Ga 45: 1.00 0.14 -1.64; O 138: -0.72 -1.97 0.10; Ga 24: -1.54 1.76 0.52; O 129: 1.70 -0.63 1.74; O 126: 0.18 2.15 1.30; O 91: 0.09 1.72 -1.97; O 131: -2.51 0.81 -0.82; Ga 47: 1.40 1.11 2.16; O 137: -0.18 -0.89 -2.80; Zn 68: -1.82 -2.24 1.67; In 12: -1.62 0.77 -2.93; O 81: -2.25 1.48 2.16; In 6: -1.06 -2.72 -1.88; O 120: 1.78 -3.01 -0.09; O 136: 2.59 0.68 -2.55; O 115: -1.39 3.47 -0.35; Zn 56: -3.69 -0.84 -0.64; O 124: 0.56 0.78 3.82; O 85: -3.50 -1.36 1.19; Zn 50: 0.54 3.92 0.33", "nuclei": [{"nucleus": "¹⁷O of atom 138", "is": "the most changed O within 4 Å", "neighbours_(and_how_many_O_each_metal_has)": "Ga at 1.86 Å (3 O), Zn at 1.93 Å (4 O), In at 2.15 Å (5 O)", "from_the_defect_Å": 2.1, "in_the_perfect_film": "Ga at 1.80 Å (4 O), Zn at 1.96 Å (4 O), In at 2.16 Å (5 O)", "moved_from_there_Å": 1.32, "in_the_perfect_film_in_r²SCAN": {"C_Q_MHz": 4.69, "η": 0.69}, "C_Q_MHz": {"r²SCAN": 5.04, "LAK": 4.68, "HSE06": 5.26}, "η": {"r²SCAN": 0.28, "LAK": 0.31, "HSE06": 0.3}}, {"nucleus": "⁷¹Ga of atom 45", "is": "a metal with a share of the trapped electrons", "neighbours": "O at 1.85, 1.91 and 1.95 Å; nearest metal Ga at 2.37 Å", "from_the_defect_Å": 1.92, "in_the_perfect_film": "O at 1.89, 1.89, 1.90, 1.94 and 2.10 Å; nearest metal Ga at 2.78 Å", "moved_from_there_Å": 0.17, "s_electrons_gained_in_r²SCAN": 0.17, "in_the_perfect_film_in_r²SCAN": {"C_Q_MHz": -11.3, "η": 0.25}, "C_Q_MHz": {"r²SCAN": -33.3, "LAK": -34.7, "HSE06": -35.0}, "η": {"r²SCAN": 0.24, "LAK": 0.23, "HSE06": 0.24}}, {"nucleus": "⁷¹Ga of atom 46", "is": "a metal with a share of the trapped electrons", "neighbours": "O at 1.82, 1.84 and 1.86 Å; nearest metal Ga at 2.37 Å", "from_the_defect_Å": 1.73, "in_the_perfect_film": "O at 1.80, 1.81, 1.86 and 1.89 Å; nearest metal Ga at 2.78 Å", "moved_from_there_Å": 0.53, "s_electrons_gained_in_r²SCAN": 0.06, "in_the_perfect_film_in_r²SCAN": {"C_Q_MHz": -26.0, "η": 0.56}, "C_Q_MHz": {"r²SCAN": 13.1, "LAK": 13.4, "HSE06": 13.5}, "η": {"r²SCAN": 0.62, "LAK": 0.68, "HSE06": 0.66}}], "other_atoms_within_4_Å": {"columns": "the atom (and its neighbours), its distance from the defect in Å, C_Q in MHz in the perfect film in r²SCAN, the same here in r²SCAN, LAK and HSE06, and η here in r²SCAN", "rows": ["Ga 24 (4 O, was 5 O) 2.39 -13.1 31.4 31.4 32.7 0.38", "O 129 (Ga2Zn) 2.52 4.75 4.63 4.27 4.88 0.51", "O 126 (Ga2Zn, was InGa2Zn) 2.52 -2.69 4.26 4.10 4.34 0.58", "O 91 (In2Ga, was In2Ga2) 2.62 4.21 3.61 3.38 3.82 0.22", "O 131 (InGaZn2) 2.77 -2.29 -3.94 -3.82 -4.02 0.49", "Ga 47 (4 O) 2.80 22.6 14.9 14.9 15.6 0.49", "O 137 (In3Ga) 2.95 -3.01 -2.09 -1.99 -2.20 0.75", "Zn 68 (4 O) 3.33 -14.1 17.0 17.2 17.3 0.59", "In 12 (6 O) 3.44 -191 187 186 198 0.81", "O 81 (In2Ga) 3.45 -5.05 -4.89 -4.57 -5.10 0.69", "In 6 (5 O, was 4 O) 3.47 -191 153 150 163 0.22", "O 120 (InGa2, was Ga3) 3.50 4.79 4.65 4.26 4.93 0.33", "O 136 (In2Ga2) 3.70 3.48 3.13 2.84 3.32 0.39", "O 115 (InGa2Zn) 3.76 -2.88 -3.58 -3.51 -3.62 0.46", "Zn 56 (4 O) 3.84 13.5 -14.3 -14.5 -14.8 0.49", "O 124 (InGaZn2) 3.94 -2.90 -2.86 -2.82 -2.89 0.74", "O 85 (InGaZn2, was GaZn2) 3.94 3.32 2.16 1.98 2.27 0.91", "Zn 50 (4 O) 3.97 25.4 31.5 32.0 31.7 0.64"]}, "run_times": ["r²SCAN ground state, with core levels and field gradients, in VASP, 2 runs (167 to 168 atoms): 433 to 471 s each on 16 vCPUs (AMD EPYC, Intel Xeon).", "LAK ground state, with core levels and field gradients, in VASP (167 atoms): 690 s on 16 vCPUs (Intel Xeon).", "HSE06 ground state, with core levels and field gradients, in VASP (167 atoms): 3,075 s on 16 vCPUs (AMD EPYC)."]}